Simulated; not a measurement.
{"title": "On CuCl₂(001), one Cu atom takes 1 OCH₃ in exchange for the surface's halide", "sort": "ligand exchange", "process": "A model of a step in thermal atomic layer etching. Materials and reagents are varied systematically, so this pair needn't be a known or workable etch.", "surface": "CuCl₂(001). The reacting atom is one of the top Cu atoms, chosen for its low coordination. It starts with 4 Cl as neighbours, of which no Cl is terminal.", "notation": "Each energy is that of its equation's right side less the left, so it's negative where energy is released. What isn't in square brackets is a gas.", "series": [{"series": "On chlorides, heavier halides and chlorinated surfaces, a metal atom takes 1 OCH₃ in exchange for the surface's halide", "what_changes": "the surface", "here": "CuCl₂(001)"}, {"series": "On CuCl₂(001), one Cu atom takes 1 of an anionic ligand in exchange for the surface's halide", "what_changes": "the ligand", "here": "OCH₃"}, {"series": "On CuCl₂(001), one Cu atom takes one OCH₃ after another", "what_changes": "their number", "here": 1}], "method": {"slab": "The slab was cut from the crystal, at r²SCAN+rVV10's lattice, as a stoichiometric and nonpolar one whose ending the learned potential PET-MAD chose. Both its sides were relaxed in r²SCAN+rVV10 before its lowest atoms were held. Its ions start in high spin, all parallel. The searches for lower electronic states keep that order, and no Hubbard U is used. For this record DFT relaxed all but the 30 held atoms of the slab's 90 (Cu₃₀Cl₆₀), in a periodic cell of 13.04 by 13.04 Å at 101° (1.67 nm²) that is 27.5 Å high.", "dft": "Plane-wave PAW DFT in our DFT code, with a cutoff of 570 eV (around which the plane waves fade out), the Γ point alone, Gaussian smearing of 0.02 eV and a dipole correction. Each gas is one molecule in a box, at the same cutoff. Structures were converged on r²SCAN+rVV10's own forces, to 0.03 eV/Å unless a doubt says otherwise, by our optimiser, in which a learned potential only chooses the next point. Each energy is then a single point with a search for lower electronic states, magnetic ones included. The values in HSE06-D3(BJ), rev-vdW-DF2 and RPBE are such single points on r²SCAN+rVV10's structures, and not those methods' own minima or saddles. RPBE has no dispersion term, so can put a state that dispersion binds, as it does a large adsorbed molecule, far too high.", "search": "Each changed surface was searched with the potential PET-MAD-S 1.6, learned from r²SCAN without spin, with D3(BJ) added, in 144 to 480 relaxations from random starts, short hot dynamics, ligands placed anew and hops of anions. The lowest forms were then annealed and ranked again by a second learned potential, for further starts. Only forms in which every ligand is whole and bonded to the reacting atom, and no other metal atom has moved by over 1.6 Å, were counted. Those counts include a deeper search, from new starts and with more moves of anions, for the surface without its Cu atom and 2 Cl. The vacancy was also searched without the limit on moves, which gained 0.1 eV at most. Molecules' shapes and spins were searched with the learned potential OrbMol-v2. DFT relaxed the lowest one or few of each, and its own lowest is given. A lower form may exist.", "crystal": "The bulk crystal is CuCl₂ in the space group C2/m, relaxed in r²SCAN+rVV10, with a 7×7×4 mesh of k-points. It starts as a ferromagnet, and its largest moment in μB ends at 0.7 in HSE06-D3(BJ), 0.5 in RPBE, 0.5 in rev-vdW-DF2 and 0.6 in r²SCAN+rVV10."}, "known_errors": ["This sort missed our check against the temperatures at which chlorosilanes and TiCl₄ begin to etch fluoride powders, which tests only an order. Over 17 cases, the energy of an atom's whole removal from one flat face in r²SCAN+rVV10 put 28 of 38 like pairs (74%) in the measured order, where the mark was 75% and chance gives 50%. Those cases rest on seven slabs, and no other ligand or sort of surface was tested.", "A search with twice the effort and another seed led DFT to a form of one of the changed surfaces over 0.1 eV lower in 11 of 46 repeated cases (by up to 1.33 eV). Those repeats were made without any deeper search. On halides, slabs with 1.5 to 2.1 times the atoms changed 12 cases' energies by 0.076 eV on average (2.1% of their mean size), and by at most 0.22. VASP, on the same structures and where it found the same total moments, changed 26 cases' energies by 0.035 eV on average (1.3% of their mean size), and by at most 0.18. A finer k-mesh changed 24 cases' energies by 0.007 eV on average (0.2% of their mean size), and by at most 0.08.", "With two or more ligands on the atom, one search alone can miss a far lower form. ", "Molecules and crystals passed our check of the changes between like cases, against measured or tabulated enthalpies, which include the vibrations that these energies lack. r²SCAN+rVV10's mean errors, with their shares of the enthalpies' mean size, were 0.17 eV (5%) for 19 sublimations of halides, 0.10 eV (9%) for 13 gaseous dimers and adducts, 0.31 eV (33%) for 9 gas reactions that each exchange two to four F for Cl (half of it from InF₃ alone) and 0.33 eV (35%) for 4 reactions that form gaseous acetylacetonates. In the first two groups its values mostly lie above the enthalpies. On r²SCAN+rVV10's structures the four shares were 4, 8, 50 and 52% in HSE06-D3(BJ); 11, 10, 39 and 46% in rev-vdW-DF2; 43, 42, 41 and 53% in RPBE; 4, 5, 35 and 24% in ωB97M-V.", "Energies are electronic ones, extrapolated to no smearing, with no zero-point, thermal or entropy terms and no spin–orbit coupling. They hold for this slab and coverage, and the slab's size wasn't varied for this case.", "These are differences between minima. No barrier was calculated, nor any decomposition of the ligands, and each gas is the one written molecule, though some would condense or form larger ones."], "values": [{"quantity": "energy to take up the last ligand from its acid", "definition": "[the starting surface] + CH₃OH → [the surface with 1 OCH₃ on its Cu atom and 1 Cl fewer] + HCl", "eV": {"r²SCAN+rVV10": 0.27, "HSE06-D3(BJ)": 0.4, "rev-vdW-DF2": 0.25, "RPBE": 0.44}, "agreement": "The 3 methods with dispersion agree on the sign, and span 0.15 eV, or 56% of r²SCAN+rVV10's value. RPBE, without dispersion, has the same sign as r²SCAN+rVV10."}, {"quantity": "energy for the atom to leave with its ligands", "definition": "[the surface with 1 OCH₃ on its Cu atom and 1 Cl fewer] → [the surface without its Cu atom and 2 Cl] + CuCl(OCH₃)", "eV": {"r²SCAN+rVV10": 3.83, "HSE06-D3(BJ)": 3.97, "rev-vdW-DF2": 3.03, "RPBE": 1.35}, "agreement": "The 3 methods with dispersion agree on the sign, and span 0.94 eV, or 25% of r²SCAN+rVV10's value. RPBE, without dispersion, has the same sign as r²SCAN+rVV10."}, {"quantity": "energy for the atom to leave as its plain halide", "definition": "[the starting surface] → [the surface without its Cu atom and 2 Cl] + CuCl₂", "eV": {"r²SCAN+rVV10": 3.57, "HSE06-D3(BJ)": 3.71, "rev-vdW-DF2": 2.79, "RPBE": 1.26}, "agreement": "The 3 methods with dispersion agree on the sign, and span 0.92 eV, or 26% of r²SCAN+rVV10's value. RPBE, without dispersion, has the same sign as r²SCAN+rVV10."}, {"quantity": "energy of the whole removal from this site", "definition": "[the starting surface] + CH₃OH → [the surface without its Cu atom and 2 Cl] + CuCl(OCH₃) + HCl", "eV": {"r²SCAN+rVV10": 4.11, "HSE06-D3(BJ)": 4.37, "rev-vdW-DF2": 3.28, "RPBE": 1.8}, "agreement": "The 3 methods with dispersion agree on the sign, and span 1.09 eV, or 27% of r²SCAN+rVV10's value. RPBE, without dispersion, has the same sign as r²SCAN+rVV10."}, {"quantity": "energy of the whole removal from the bulk crystal", "definition": "[one Cu atom's share of the bulk crystal] + CH₃OH → CuCl(OCH₃) + HCl", "eV": {"r²SCAN+rVV10": 2.55, "HSE06-D3(BJ)": 2.77, "rev-vdW-DF2": 2.05, "RPBE": 1.07}, "agreement": "The 3 methods with dispersion agree on the sign, and span 0.72 eV, or 28% of r²SCAN+rVV10's value. RPBE, without dispersion, has the same sign as r²SCAN+rVV10."}], "notes": ["In 4 of the slabs the program warned of a lower magnetic state than the order that is kept.", "In RPBE and rev-vdW-DF2 a slab has next to no gap where r²SCAN+rVV10 gives it one, so those values are less sure.", "HSE06-D3(BJ)'s values are less sure, since the program warned of the surface with 1 OCH₃ on its Cu atom and 1 Cl fewer and the surface without its Cu atom and 2 Cl (lower energy magnetic state).", "rev-vdW-DF2's values are less sure, since the program warned of the starting surface, the surface with 1 OCH₃ on its Cu atom and 1 Cl fewer, the surface without its Cu atom and 2 Cl and CuCl₂ (lower energy magnetic state, fractionally occupied shell).", "RPBE's values are less sure, since the program warned of the starting surface, the surface with 1 OCH₃ on its Cu atom and 1 Cl fewer, the surface without its Cu atom and 2 Cl and CuCl₂ (lower energy magnetic state, changed orbitals)."], "states": {"about": "All of these are r²SCAN+rVV10's, unless a key names another method. An atom's number is its place in the cell, and a bonded neighbour is any atom within about 1.3 times the sum of the covalent radii. Atoms' moments are Hirshfeld's. A slab's gap and edges are those of the whole thin slab at its k-points, surface states and underside included, so they aren't the material's own. Where a molecule has no bound empty level, its LUMO is a state of its box. The dipole is the whole cell's, and is positive where its positive end is on top. Numbers differ from state to state. Positions are those of the reacting atom, its ligands and their bonded neighbours, or of the atoms around a vacancy, with the vacuum along +z.", "each": [{"state": "the starting surface", "formula": "Cu₃₀Cl₆₀", "bonded_neighbours_Å": {"Cu22": "Cl46 2.28, Cl54 2.28, Cl73 2.28, Cl81 2.28"}, "bonds_that_tie_it_to_the_surface_Å": {"Cu22": [2.28, 2.28, 2.28, 2.28]}, "bader_charges_e": {"Cu22": 1.01}, "moments_muB": {"cell": 30.0, "Cu22": 0.58, "sizes on the other Cu": "0.58 to 0.58"}, "gap_eV": {"r²SCAN+rVV10": 0.87, "HSE06-D3(BJ)": 2.53}, "band_edges_from_the_vacuum_eV": {"r²SCAN+rVV10": {"highest_filled": -7.12, "lowest_empty": -6.25}, "HSE06-D3(BJ)": {"highest_filled": -7.99, "lowest_empty": -5.46}}, "dipole_e_Å": 0.0, "positions_Å": "Cu22 5.84 7.99 13.11; Cl46 7.50 8.77 11.75; Cl54 5.40 6.21 11.75; Cl73 6.27 9.77 14.47; Cl81 4.18 7.21 14.47"}, {"state": "the surface with 1 OCH₃ on its Cu atom and 1 Cl fewer", "formula": "Cu₃₀CH₃OCl₅₉", "other_starts_relaxed_by_dft_lie_higher_by_eV": [0.15, 0.44], "bonded_neighbours_Å": {"Cu22": "O90 1.97, Cl54 2.27, Cl46 2.30, Cl73 2.31"}, "bonds_that_tie_it_to_the_surface_Å": {"Cu22": [2.27, 2.3, 2.31]}, "ligands'_bonds_to_metal_atoms_Å": ["OCH₃: O90–Cu22 1.97, O90–Cu25 1.97"], "rise_from_its_starting_place_Å": -0.08, "bader_charges_e": {"Cu22": 1.06, "O90": -1.1, "sum over the ligands": -0.51}, "moments_muB": {"cell": 30.0, "Cu22": 0.59, "O90": 0.21, "sizes on the other Cu": "0.57 to 0.59"}, "gap_eV": {"r²SCAN+rVV10": 0.86, "HSE06-D3(BJ)": 2.53}, "band_edges_from_the_vacuum_eV": {"r²SCAN+rVV10": {"highest_filled": -6.91, "lowest_empty": -6.05}, "HSE06-D3(BJ)": {"highest_filled": -7.8, "lowest_empty": -5.26}}, "dipole_e_Å": 0.2, "positions_Å": "Cu22 5.70 7.99 13.03; Cu25 3.73 5.57 13.03; Cl46 7.46 8.78 11.76; Cl54 5.43 6.20 11.66; Cl73 6.20 9.73 14.46; O90 4.11 7.27 13.94; C91 4.17 7.23 15.38; H92 4.32 8.24 15.75; H93 3.21 6.86 15.76; H94 4.97 6.58 15.72"}, {"state": "CH₃OH", "formula": "CH₄O", "bonded_neighbours_Å": {"H1": "O2 0.96"}, "bader_charges_e": {"H1": 0.56, "O2": -1.11}}, {"state": "HCl", "formula": "HCl", "bonded_neighbours_Å": {"H1": "Cl2 1.28"}, "bader_charges_e": {"H1": 0.29, "Cl2": -0.29}}, {"state": "the surface without its Cu atom and 2 Cl", "formula": "Cu₂₉Cl₅₈", "other_starts_relaxed_by_dft_lie_higher_by_eV": [0.18, 0.59], "bonded_neighbours_Å": {"Cl53": "Cu24 2.13, Cu10 2.65", "Cl45": "Cu18 2.13, Cu6 2.65", "Cu24": "Cl53 2.13, Cl84 2.23, Cl61 2.26, Cl81 2.55", "Cu18": "Cl45 2.13, Cl69 2.23, Cl39 2.26, Cl70 2.55", "Cu10": "Cl54 2.27, Cl51 2.28, Cl62 2.29, Cl59 2.32, Cl53 2.65", "Cu6": "Cl54 2.27, Cl51 2.28, Cl46 2.29, Cl43 2.32, Cl45 2.65"}, "moments_muB": {"cell": 29.0, "sizes on the other Cu": "0.57 to 0.59"}, "gap_eV": {"r²SCAN+rVV10": 0.5, "HSE06-D3(BJ)": 2.05}, "dipole_e_Å": 0.07, "positions_Å": "Cu6 9.26 7.32 13.03; Cu10 7.19 4.78 13.03; Cu18 7.91 10.75 12.78; Cu24 3.55 5.42 12.78; Cl45 7.45 8.87 11.88; Cl53 5.30 6.25 11.88"}, {"state": "CuCl(OCH₃)", "formula": "CuCH₃OCl", "bonded_neighbours_Å": {"Cu1": "O3 1.74, Cl2 2.03"}, "bader_charges_e": {"Cu1": 0.87, "Cl2": -0.53, "O3": -0.98}, "moments_muB": {"molecule": 1.0, "Cu1": 0.42, "O3": 0.36, "Cl2": 0.14}, "homo_lumo_gap_eV": {"r²SCAN+rVV10": 0.92, "HSE06-D3(BJ)": 2.66}, "positions_Å": "Cu1 7.14 7.53 9.82; Cl2 7.02 6.36 11.48; O3 7.18 8.57 8.43; C4 8.18 8.64 7.46; H5 8.60 9.65 7.46; H6 8.99 7.92 7.59; H7 7.73 8.50 6.47"}, {"state": "CuCl₂", "formula": "CuCl₂", "bonded_neighbours_Å": {"Cu1": "Cl2 2.03, Cl3 2.03"}, "bader_charges_e": {"Cu1": 0.87, "Cl3": -0.43}, "moments_muB": {"molecule": 1.0, "Cu1": 0.49, "Cl2": 0.26, "Cl3": 0.26}}]}, "run_times": ["r²SCAN+rVV10 relaxation in our DFT code, with the learned potential PET-MAD choosing the steps, 11 runs (87 to 94 atoms): 189 to 608 s each on 16 vCPUs (AMD EPYC, Intel Xeon).", "r²SCAN+rVV10 single point in our DFT code, with a search for lower electronic states, 11 runs (87 to 94 atoms): 120 to 441 s each on 16 vCPUs (AMD EPYC, Intel Xeon).", "search for low forms with the learned potential PET-MAD and D3(BJ), 5 runs (87 to 94 atoms): 748 to 1,837 s each on 16 vCPUs (AMD EPYC).", "search for low forms with the learned potential PET-MAD and D3(BJ) (90 atoms): 885 s on 32 vCPUs (Intel Xeon).", "rev-vdW-DF2 single point in our DFT code, with a search for lower electronic states, 4 runs (87 to 94 atoms): 92 to 187 s each on 16 vCPUs (AMD EPYC).", "RPBE single point in our DFT code, with a search for lower electronic states, 4 runs (87 to 94 atoms): 75 to 86 s each on 16 vCPUs (AMD EPYC).", "HSE06-D3(BJ) single point in our DFT code, with a search for lower electronic states, 3 runs (87 to 90 atoms): 19 to 24 s each on one H200.", "anneals by molecular dynamics, and relaxations with a learned potential, and not DFT, 3 runs (87 to 94 atoms): 73 to 132 s each on one shared H100.", "HSE06-D3(BJ) single point in our DFT code, with a search for lower electronic states (94 atoms): 24 s on one H100.", "search for a molecule's low forms with the learned potential OrbMol-v2, 4 runs (2 to 7 atoms): 9 to 16 s each on 8 vCPUs (AMD EPYC, Intel Xeon).", "r²SCAN+rVV10 relaxation of a molecule in our DFT code, with the learned potential OrbMol-v2 choosing the steps, 4 runs (2 to 7 atoms): 13 to 113 s each on 16 vCPUs (AMD EPYC).", "r²SCAN+rVV10 single point of a molecule in our DFT code, with a search for lower electronic states, 3 runs (2 to 6 atoms): 37 to 78 s each on 8 vCPUs (AMD EPYC).", "rev-vdW-DF2 single point of a molecule in our DFT code, with a search for lower electronic states, 3 runs (2 to 6 atoms): 20 to 66 s each on 8 vCPUs (AMD EPYC).", "RPBE single point of a molecule in our DFT code, with a search for lower electronic states, 3 runs (2 to 6 atoms): 9 to 74 s each on 8 vCPUs (AMD EPYC).", "HSE06-D3(BJ) single point of a molecule in our DFT code, with a search for lower electronic states, 2 runs (2 to 6 atoms): 17 to 24 s each on 8 vCPUs (AMD EPYC).", "ωB97M-V single point of a molecule in our DFT code, with a search for lower electronic states, 2 runs (2 to 6 atoms): 60 to 80 s each on 8 vCPUs (AMD EPYC).", "r²SCAN+rVV10 single point of a molecule in our DFT code, with a search for lower electronic states (7 atoms): 74 s on 16 vCPUs (AMD EPYC).", "rev-vdW-DF2 single point of a molecule in our DFT code, with a search for lower electronic states (7 atoms): 65 s on 16 vCPUs (Intel Xeon).", "RPBE single point of a molecule in our DFT code, with a search for lower electronic states (7 atoms): 52 s on 16 vCPUs (Intel Xeon).", "HSE06-D3(BJ) single point of a molecule in our DFT code, with a search for lower electronic states (7 atoms): 33 s on 16 vCPUs (AMD EPYC).", "ωB97M-V single point of a molecule in our DFT code, with a search for lower electronic states (7 atoms): 256 s on 16 vCPUs (Intel Xeon).", "HSE06-D3(BJ) single point of a molecule in our DFT code, with a search for lower electronic states (3 atoms): 17 s on one H200.", "ωB97M-V single point of a molecule in our DFT code, with a search for lower electronic states (3 atoms): 19 s on one H200.", "r²SCAN+rVV10 single point of the bulk crystal in our DFT code, with a search for lower electronic states (3 atoms): 8 s on 16 vCPUs (AMD EPYC).", "rev-vdW-DF2 single point of the bulk crystal in our DFT code, with a search for lower electronic states (3 atoms): 7 s on 16 vCPUs (AMD EPYC).", "RPBE single point of the bulk crystal in our DFT code, with a search for lower electronic states (3 atoms): 7 s on 16 vCPUs (AMD EPYC).", "HSE06-D3(BJ) single point of the bulk crystal in our DFT code, with a search for lower electronic states (3 atoms): 12 s on one H100."]}